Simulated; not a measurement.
{"formula": "SrLaPd2Sb2", "space_group": "P6_3/mmc", "property": "relaxed structure and formation energy", "method": {"name": "r²SCAN+rVV10", "program": "dft"}, "notes": ["A learned potential took the relaxation's first steps, and DFT finished it. No distortion of lower symmetry was looked for, except any that an order of spins or orbitals brings, so the crystal may be unstable against one.", "The values with spin–orbit coupling rest on a further run, with no atom moved. All the others leave it out.", "The hull is built from a list of measured and predicted phases of these elements, in the same method. Most of those were relaxed by a learned potential and then loosely by DFT, which in a few left the potential's cell as it was.", "In our tests the cohesive energies of 22 transition metals missed by 0.4 eV per atom on average, and a compound carries its elements' errors in proportion.", "The states at the Fermi level are averaged over about 0.1 eV."], "structure": {"cell": {"a": 4.558, "c": 17.401}, "sites": [["Sr", "2b", 0, 0, 0.25], ["La", "2a", 0, 0, 0], ["Pd", "4f", "1/3", "2/3", 0.123], ["Sb", "4f", "1/3", "2/3", 0.6187]], "relaxed_in": "r²SCAN+rVV10", "before_relaxation": {"source": "a calculated one, made by putting other elements into a structure from the Materials Project or the Crystallography Open Database and relaxing it with the learned potential PET-OMat", "space_group": "P6_3/mmc", "cell": {"a": 4.604, "c": 17.548}, "sites": [["Sr", "2b", 0, 0, 0.25], ["La", "2a", 0, 0, 0], ["Pd", "4f", "1/3", "2/3", 0.1212], ["Sb", "4f", "1/3", "2/3", 0.6179]]}}, "values": {"formation_energy_eV_per_atom": -1.139, "energy_above_hull_meV_per_atom": 8, "cohesive_energy_eV_per_atom": 4.58, "band_gap_eV": 0.0, "states_at_fermi_level_per_eV_per_atom": 0.28, "unenhanced_sommerfeld_coefficient_mJ_per_K2_per_mol_of_atoms": 0.66, "density_g_per_cm3": 7.24, "volume_Å3_per_atom": 26.09, "magnetic_order": "none", "formation_energy_with_spin_orbit_eV_per_atom": -1.136, "band_gap_with_spin_orbit_eV": 0.0, "states_at_fermi_level_with_spin_orbit_per_eV_per_atom": 0.29, "dimensions_of_bonding": 3, "is_polar": false, "nearest_neighbours_Å": {"Pd–Sb": 2.63, "La–Sb": 3.35, "Sr–Pd": 3.44}, "neighbours": {"Sr": "6 Pd at 3.44 Å and 6 Sb at 3.48 Å", "La": "6 Sb at 3.35 Å and 6 Pd at 3.39 Å", "Pd": "3 Sb at 2.63 Å, 3 La at 3.39 Å and 3 Sr at 3.44 Å", "Sb": "3 Pd at 2.63 Å, 3 La at 3.35 Å and 3 Sr at 3.48 Å"}, "lowest_mixture_of_other_formulas": [{"formula": "LaPdSb", "space_group": "P6_3/mmc", "share_of_atoms": 0.5, "formation_energy_eV_per_atom": -1.263, "structure_is_from": "the Materials Project"}, {"formula": "SrPdSb", "space_group": "P-6m2", "share_of_atoms": 0.5, "formation_energy_eV_per_atom": -1.0, "structure_is_by_analogy": true}], "energy_above_that_mixture_meV_per_atom": -7}, "notes_on_the_results": {"notes": ["The formation energy is relative to fcc Sr (ferromagnetic in r²SCAN+rVV10, unlike the real metal; the moments lower that metal by about 8 meV per Sr atom), double hcp La, fcc Pd (ferromagnetic in r²SCAN+rVV10, unlike the real metal; the moments lower that metal by about 10 meV per Pd atom) and rhombohedral Sb.", "The crystal lies 8 meV per atom above another structure of this formula, one built by analogy with a form of BaLaPd₂Sb₂, in space group P-3m1. That structure has a formation energy of −1.147 eV per atom and 26.1 Å³ per atom, and is listed with 6 atoms in its primitive cell. On its own mesh of k-points, that structure's gap is zero in r²SCAN+rVV10.", "No lower state came from starting with parallel spins.", "Its electrons could fill whole bands, but these overlap the next by at least 1.86 eV."], "on_the_method": {"known_error": "On compounds with a large volume per atom in our tests, it missed measured formation enthalpies by 0.06 eV per atom and volumes by 1.7% on average. Its competing phases and elements may have used any of our builds. Put on one zero, their energies agreed within 0.13 meV per atom in nine of ten, but about one magnetic run in fifty ended in another state."}}, "run_times": {"relaxation_and_ground_state": ["The learned potential PET-MAD, first guess at the structure, which DFT may not use (12 atoms): 16 s on 4 vCPUs (AMD EPYC).", "r²SCAN+rVV10 single point, 5 runs (12 atoms): from 15 s (128 k-points, light settings) to 26 s (128 k-points, spin-polarised, light settings) on 4 vCPUs (Intel Xeon), summing to 1.9 min.", "r²SCAN+rVV10 relaxation (12 atoms, 192 k-points, 6 steps): 19 s on 16 vCPUs (Intel Xeon).", "r²SCAN+rVV10 single point with band energies (12 atoms, 243 k-points, bands at 90 k-points): 11 s on 16 vCPUs (AMD EPYC).", "r²SCAN+rVV10 single point with density of states (12 atoms, 98 k-points, 784-point k-mesh for the density of states): 12 s on 16 vCPUs (Intel Xeon).", "r²SCAN+rVV10+SOC single point with density of states (12 atoms, 98 k-points, 784-point k-mesh for the density of states): 41 s on 16 vCPUs (Intel Xeon).", "Together these used 31 vCPU-minutes."]}}